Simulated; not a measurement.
{"material": "amorphous B₀.₆Ba₀.₄O₁.₃ on GaN", "family": "amorphous insulators on GaN and silicon carbide", "design": {"channel": "GaN", "host": "B", "guest": "Ba", "share": 0.4, "nitrogen": 0}, "what": "one periodic stack of amorphous B₀.₆Ba₀.₄O₁.₃ and GaN(0001), with two interfaces", "formula": "Ba20Ga120B30H18N120O74", "method": "Quenched from the melt with the learned potential PET-MAD, and partly relaxed in r²SCAN with the channel's inner planes held. The barriers use this stack's line-up, HSE06 edges for the channel, and dielectric-dependent PBE0 edges for the vibrating glass. The channel is two mirrored halves, whose backs are capped with hydrogen and face each other across a gap.", "check_against_measurements": {"summary": "Barriers for holes were compared with 18 photoemission values from three groups, mostly of simple oxides on GaN. A change of insulator within one group's values was 0.63 eV off, against 1.03 eV for predicting no change, but among the metal oxides alone it was hardly better than predicting no change. Barriers for electrons failed the same check (1.6 eV off, no better than no change), and oxynitrides, the interface's own dipole and the other properties are unchecked.", "properties": {"barrier for holes": {"bar": "missed, with an error in a change of 0.63 eV, where 0.5 was allowed and predicting no change gives 1.03", "least_change_taken_as_resolved": "0.65 eV"}}, "failed": {"barrier for electrons": "an error in a change of 1.63 eV, against a bar of 0.50 and 1.60 for predicting no change"}}, "known_limit": "Against 12 measured cases on GaN and SiC, ten of this method's conduction edges were within about 0.8 eV, as often high as low. MgO's was about 3 eV too low, and that of an oxide of Al and Ti 1.5 eV too high. So a change in the barrier for electrons between insulators was no better than predicting none.", "caveats": ["By our own rule, a cell is partly crystallised if its cations' strongest Bragg peak is over half a perfect crystal's. Glassy ones have 0.15 to 0.4 of it, and some lie between.", "The hybrid's gaps of these glasses can miss those of real films by about 2 eV either way. Silica's is 9.9 eV against a measured 8.9 (Afanas'ev and Stesmans, 2000), and MgO's barriers on GaN are 2.3 eV for holes and 0.1 for electrons, against a measured 1.2 and 2.8 (Supardan and colleagues, 2019)."], "quench_ps": 14.1, "partly_crystallised": false, "strongest_bragg_peak_of_the_cations": 0.188, "barriers_ev": {"electrons": 2.127, "holes": 1.654}, "r2scan_gap_at_one_k_point_ev": 2.269, "largest_force_left_ev_angstrom": 0.182, "structure_from_learned_potential": {"lattice_angstrom": [[9.567, 5.524, 0.0], [-9.567, 5.524, 0.0], [0.0, 0.0, 52.272]], "sites_fractional": [["Ga", 0.9866, 0.4921, 0.5364], ["Ga", 0.1549, 0.8209, 0.5351], ["Ga", 0.9954, 0.9998, 0.5354], ["Ga", 0.1763, 0.3374, 0.5401], ["Ga", 0.3279, 0.6702, 0.5378], ["Ga", 0.3337, 0.1621, 0.5371], ["Ga", 0.5193, 0.5022, 0.5361], ["Ga", 0.6648, 0.8398, 0.5349], ["Ga", 0.5014, 0.0106, 0.5368], ["Ga", 0.693, 0.3597, 0.5406], ["Ga", 0.8158, 0.6569, 0.5349], ["Ga", 0.8356, 0.171, 0.5372], ["N", 0.159, 0.6561, 0.5238], ["N", 0.3257, 0.9924, 0.5246], ["N", 0.1681, 0.1659, 0.5259], ["N", 0.345, 0.5073, 0.5271], ["N", 0.4964, 0.8391, 0.5255], ["N", 0.5021, 0.3273, 0.5254], ["N", 0.664, 0.6767, 0.5226], ["N", 0.8323, 0.0042, 0.5228], ["N", 0.6715, 0.1775, 0.5259], ["N", 0.8372, 0.5103, 0.5211], ["N", 0.9904, 0.829, 0.5252], ["N", 0.0073, 0.3334, 0.5255], ["Ga", 0.1653, 0.6643, 0.4869], ["Ga", 0.3326, 0.9993, 0.4872], ["Ga", 0.1674, 0.1675, 0.4878], ["Ga", 0.3349, 0.501, 0.4884], ["Ga", 0.4991, 0.834, 0.4874], ["Ga", 0.5012, 0.3322, 0.4878], ["Ga", 0.6663, 0.6679, 0.4859], ["Ga", 0.8332, 0.001, 0.4864], ["Ga", 0.6682, 0.1695, 0.488], ["Ga", 0.8333, 0.5001, 0.4856], ["Ga", 0.9983, 0.8323, 0.4871], ["Ga", 0.0014, 0.3331, 0.4879], ["N", 0.0, 0.5, 0.4748], ["N", 0.1667, 0.8333, 0.4748], ["N", 0.0, 0.0, 0.4748], ["N", 0.1667, 0.3333, 0.4748], ["N", 0.3333, 0.6667, 0.4748], ["N", 0.3333, 0.1667, 0.4748], ["N", 0.5, 0.5, 0.4748], ["N", 0.6667, 0.8333, 0.4748], ["N", 0.5, 0.0, 0.4748], ["N", 0.6667, 0.3333, 0.4748], ["N", 0.8333, 0.6667, 0.4748], ["N", 0.8333, 0.1667, 0.4748], ["Ga", 0.0, 0.5, 0.4374], ["Ga", 0.1667, 0.8333, 0.4374], ["Ga", 0.0, 0.0, 0.4374], ["Ga", 0.1667, 0.3333, 0.4374], ["Ga", 0.3333, 0.6667, 0.4374], ["Ga", 0.3333, 0.1667, 0.4374], ["Ga", 0.5, 0.5, 0.4374], ["Ga", 0.6667, 0.8333, 0.4374], ["Ga", 0.5, 0.0, 0.4374], ["Ga", 0.6667, 0.3333, 0.4374], ["Ga", 0.8333, 0.6667, 0.4374], ["Ga", 0.8333, 0.1667, 0.4374], ["N", 0.1667, 0.6667, 0.4251], ["N", 0.3333, 1.0, 0.4251], ["N", 0.1667, 0.1667, 0.4251], ["N", 0.3333, 0.5, 0.4251], ["N", 0.5, 0.8333, 0.4251], ["N", 0.5, 0.3333, 0.4251], ["N", 0.6667, 0.6667, 0.4251], ["N", 0.8333, 1.0, 0.4251], ["N", 0.6667, 0.1667, 0.4251], ["N", 0.8333, 0.5, 0.4251], ["N", 0.0, 0.8333, 0.4251], ["N", 1.0, 0.3333, 0.4251], ["Ga", 0.1667, 0.6667, 0.3877], ["Ga", 0.3333, 1.0, 0.3877], ["Ga", 0.1667, 0.1667, 0.3877], ["Ga", 0.3333, 0.5, 0.3877], ["Ga", 0.5, 0.8333, 0.3877], ["Ga", 0.5, 0.3333, 0.3877], ["Ga", 0.6667, 0.6667, 0.3877], ["Ga", 0.8333, 1.0, 0.3877], ["Ga", 0.6667, 0.1667, 0.3877], ["Ga", 0.8333, 0.5, 0.3877], ["Ga", 0.0, 0.8333, 0.3877], ["Ga", 1.0, 0.3333, 0.3877], ["N", 0.0, 0.5, 0.3755], ["N", 0.1667, 0.8333, 0.3755], ["N", 0.0, 0.0, 0.3755], ["N", 0.1667, 0.3333, 0.3755], ["N", 0.3333, 0.6667, 0.3755], ["N", 0.3333, 0.1667, 0.3755], ["N", 0.5, 0.5, 0.3755], ["N", 0.6667, 0.8333, 0.3755], ["N", 0.5, 0.0, 0.3755], ["N", 0.6667, 0.3333, 0.3755], ["N", 0.8333, 0.6667, 0.3755], ["N", 0.8333, 0.1667, 0.3755], ["Ga", 0.0, 0.5, 0.338], ["Ga", 0.1667, 0.8333, 0.338], ["Ga", 0.0, 0.0, 0.338], ["Ga", 0.1667, 0.3333, 0.338], ["Ga", 0.3333, 0.6667, 0.338], ["Ga", 0.3333, 0.1667, 0.338], ["Ga", 0.5, 0.5, 0.338], ["Ga", 0.6667, 0.8333, 0.338], ["Ga", 0.5, 0.0, 0.338], ["Ga", 0.6667, 0.3333, 0.338], ["Ga", 0.8333, 0.6667, 0.338], ["Ga", 0.8333, 0.1667, 0.338], ["N", 0.1667, 0.6667, 0.3258], ["N", 0.3333, 1.0, 0.3258], ["N", 0.1667, 0.1667, 0.3258], ["N", 0.3333, 0.5, 0.3258], ["N", 0.5, 0.8333, 0.3258], ["N", 0.5, 0.3333, 0.3258], ["N", 0.6667, 0.6667, 0.3258], ["N", 0.8333, 1.0, 0.3258], ["N", 0.6667, 0.1667, 0.3258], ["N", 0.8333, 0.5, 0.3258], ["N", 0.0, 0.8333, 0.3258], ["N", 1.0, 0.3333, 0.3258], ["H", 0.3333, 1.0, 0.3063], ["H", 0.1667, 0.1667, 0.3063], ["H", 0.3333, 0.5, 0.3063], ["H", 0.5, 0.8333, 0.3063], ["H", 0.6667, 0.6667, 0.3063], ["H", 0.6667, 0.1667, 0.3063], ["H", 0.8333, 0.5, 0.3063], ["H", 0.0, 0.8333, 0.3063], ["H", 1.0, 0.3333, 0.3063], ["Ga", 0.0007, 0.4984, 0.0006], ["Ga", 0.1678, 0.8342, 0.0001], ["Ga", 0.9958, 0.9959, 0.9997], ["Ga", 0.1686, 0.331, 0.0], ["Ga", 0.3377, 0.6706, 0.0006], ["Ga", 0.3298, 0.168, 0.9995], ["Ga", 0.5018, 0.5001, 0.9998], ["Ga", 0.6665, 0.8357, 0.9997], ["Ga", 0.5, 0.001, 0.9994], ["Ga", 0.6648, 0.3392, 0.9994], ["Ga", 0.8346, 0.6698, 0.0002], ["Ga", 0.8356, 0.1731, 0.0011], ["N", 0.1677, 0.6664, 0.0118], ["N", 0.3344, 0.0031, 0.0114], ["N", 0.1611, 0.162, 0.0123], ["N", 0.3347, 0.5009, 0.0116], ["N", 0.5018, 0.8365, 0.0136], ["N", 0.497, 0.3322, 0.0128], ["N", 0.6672, 0.6693, 0.0118], ["N", 0.8324, 0.0028, 0.0117], ["N", 0.6656, 0.1712, 0.0113], ["N", 0.8347, 0.5025, 0.0119], ["N", 0.0016, 0.8341, 0.0129], ["N", 0.0054, 0.3352, 0.0131], ["Ga", 0.167, 0.6667, 0.0494], ["Ga", 0.3339, 0.0008, 0.0491], ["Ga", 0.1658, 0.1658, 0.0495], ["Ga", 0.3337, 0.5002, 0.0493], ["Ga", 0.5005, 0.834, 0.05], ["Ga", 0.4996, 0.333, 0.0496], ["Ga", 0.6666, 0.6671, 0.0494], ["Ga", 0.8333, 0.0001, 0.0494], ["Ga", 0.6659, 0.1672, 0.0492], ["Ga", 0.8334, 0.5003, 0.0494], ["Ga", 0.0005, 0.8336, 0.0497], ["Ga", 0.0013, 0.3337, 0.05], ["N", 0.0, 0.5, 0.0619], ["N", 0.1667, 0.8333, 0.0619], ["N", 0.0, 0.0, 0.0619], ["N", 0.1667, 0.3333, 0.0619], ["N", 0.3333, 0.6667, 0.0619], ["N", 0.3333, 0.1667, 0.0619], ["N", 0.5, 0.5, 0.0619], ["N", 0.6667, 0.8333, 0.0619], ["N", 0.5, 0.0, 0.0619], ["N", 0.6667, 0.3333, 0.0619], ["N", 0.8333, 0.6667, 0.0619], ["N", 0.8333, 0.1667, 0.0619], ["Ga", 0.0, 0.5, 0.0994], ["Ga", 0.1667, 0.8333, 0.0994], ["Ga", 0.0, 0.0, 0.0994], ["Ga", 0.1667, 0.3333, 0.0994], ["Ga", 0.3333, 0.6667, 0.0994], ["Ga", 0.3333, 0.1667, 0.0994], ["Ga", 0.5, 0.5, 0.0994], ["Ga", 0.6667, 0.8333, 0.0994], ["Ga", 0.5, 0.0, 0.0994], ["Ga", 0.6667, 0.3333, 0.0994], ["Ga", 0.8333, 0.6667, 0.0994], ["Ga", 0.8333, 0.1667, 0.0994], ["N", 0.1667, 0.6667, 0.1116], ["N", 0.3333, 1.0, 0.1116], ["N", 0.1667, 0.1667, 0.1116], ["N", 0.3333, 0.5, 0.1116], ["N", 0.5, 0.8333, 0.1116], ["N", 0.5, 0.3333, 0.1116], ["N", 0.6667, 0.6667, 0.1116], ["N", 0.8333, 1.0, 0.1116], ["N", 0.6667, 0.1667, 0.1116], ["N", 0.8333, 0.5, 0.1116], ["N", 0.0, 0.8333, 0.1116], ["N", 1.0, 0.3333, 0.1116], ["Ga", 0.1667, 0.6667, 0.1491], ["Ga", 0.3333, 1.0, 0.1491], ["Ga", 0.1667, 0.1667, 0.1491], ["Ga", 0.3333, 0.5, 0.1491], ["Ga", 0.5, 0.8333, 0.1491], ["Ga", 0.5, 0.3333, 0.1491], ["Ga", 0.6667, 0.6667, 0.1491], ["Ga", 0.8333, 1.0, 0.1491], ["Ga", 0.6667, 0.1667, 0.1491], ["Ga", 0.8333, 0.5, 0.1491], ["Ga", 0.0, 0.8333, 0.1491], ["Ga", 1.0, 0.3333, 0.1491], ["N", 0.0, 0.5, 0.1613], ["N", 0.1667, 0.8333, 0.1613], ["N", 0.0, 0.0, 0.1613], ["N", 0.1667, 0.3333, 0.1613], ["N", 0.3333, 0.6667, 0.1613], ["N", 0.3333, 0.1667, 0.1613], ["N", 0.5, 0.5, 0.1613], ["N", 0.6667, 0.8333, 0.1613], ["N", 0.5, 0.0, 0.1613], ["N", 0.6667, 0.3333, 0.1613], ["N", 0.8333, 0.6667, 0.1613], ["N", 0.8333, 0.1667, 0.1613], ["Ga", 0.0, 0.5, 0.1987], ["Ga", 0.1667, 0.8333, 0.1987], ["Ga", 0.0, 0.0, 0.1987], ["Ga", 0.1667, 0.3333, 0.1987], ["Ga", 0.3333, 0.6667, 0.1987], ["Ga", 0.3333, 0.1667, 0.1987], ["Ga", 0.5, 0.5, 0.1987], ["Ga", 0.6667, 0.8333, 0.1987], ["Ga", 0.5, 0.0, 0.1987], ["Ga", 0.6667, 0.3333, 0.1987], ["Ga", 0.8333, 0.6667, 0.1987], ["Ga", 0.8333, 0.1667, 0.1987], ["N", 0.1667, 0.6667, 0.211], ["N", 0.3333, 1.0, 0.211], ["N", 0.1667, 0.1667, 0.211], ["N", 0.3333, 0.5, 0.211], ["N", 0.5, 0.8333, 0.211], ["N", 0.5, 0.3333, 0.211], ["N", 0.6667, 0.6667, 0.211], ["N", 0.8333, 1.0, 0.211], ["N", 0.6667, 0.1667, 0.211], ["N", 0.8333, 0.5, 0.211], ["N", 0.0, 0.8333, 0.211], ["N", 1.0, 0.3333, 0.211], ["H", 0.3333, 1.0, 0.2305], ["H", 0.1667, 0.1667, 0.2305], ["H", 0.3333, 0.5, 0.2305], ["H", 0.5, 0.8333, 0.2305], ["H", 0.6667, 0.6667, 0.2305], ["H", 0.6667, 0.1667, 0.2305], ["H", 0.8333, 0.5, 0.2305], ["H", 0.0, 0.8333, 0.2305], ["H", 1.0, 0.3333, 0.2305], ["B", 0.5698, 0.4121, 0.9538], ["B", 0.0667, 0.1364, 0.6416], ["O", 0.422, 0.0534, 0.849], ["O", 0.0309, 0.2379, 0.6459], ["O", 0.5131, 0.4826, 0.965], ["O", 0.7523, 0.2932, 0.6164], ["O", 0.4397, 0.472, 0.7692], ["Ba", 0.3478, 0.0257, 0.6577], ["O", 0.1745, 0.1466, 0.719], ["O", 0.1206, 0.7726, 0.5695], ["B", 0.8112, 0.3999, 0.7014], ["B", 0.0945, 0.2795, 0.885], ["O", 0.0618, 0.6077, 0.8363], ["O", 0.934, 0.3377, 0.9279], ["O", 0.0161, 0.8274, 0.9335], ["O", 0.453, 0.8958, 0.6813], ["O", 0.0739, 0.8663, 0.7719], ["O", 0.3854, 0.7061, 0.9657], ["O", 0.3523, 0.1484, 0.5731], ["B", 0.0483, 0.1429, 0.7113], ["O", 0.6678, 0.7527, 0.6643], ["B", 0.6648, 0.203, 0.8924], ["O", 0.6122, 0.6431, 0.8453], ["O", 0.0524, 0.268, 0.7146], ["O", 0.505, 0.1862, 0.6072], ["O", 0.966, 0.6172, 0.8715], ["B", 0.1184, 0.7907, 0.942], ["O", 0.7478, 0.3827, 0.7261], ["O", 0.0343, 0.0713, 0.7752], ["Ba", 0.9445, 0.6108, 0.7879], ["B", 0.9265, 0.3385, 0.9537], ["O", 0.6951, 0.8675, 0.5707], ["O", 0.8658, 0.4117, 0.5647], ["O", 0.4509, 0.8637, 0.8281], ["O", 0.8234, 0.3162, 0.6858], ["O", 0.1822, 0.4067, 0.88], ["B", 0.435, 0.9575, 0.8382], ["O", 0.6115, 0.0815, 0.9018], ["O", 0.4969, 0.9583, 0.9649], ["O", 0.962, 0.9553, 0.9645], ["Ba", 0.8534, 0.5267, 0.9205], ["O", 0.6216, 0.4526, 0.6446], ["O", 0.9444, 0.975, 0.5705], ["O", 0.6707, 0.5194, 0.5607], ["O", 0.7168, 0.3234, 0.883], ["Ba", 0.6369, 0.7262, 0.7594], ["O", 0.9646, 0.9977, 0.6423], ["Ba", 0.2886, 0.8217, 0.7327], ["B", 0.2932, 0.6312, 0.774], ["O", 0.292, 0.5327, 0.7924], ["O", 0.3078, 0.7155, 0.5717], ["O", 0.5106, 0.3116, 0.6844], ["B", 0.4544, 0.1243, 0.5833], ["O", 0.7423, 0.7089, 0.8033], ["Ba", 0.8267, 0.5341, 0.6064], ["Ba", 0.0776, 0.3177, 0.7616], ["O", 0.8558, 0.212, 0.9665], ["Ba", 0.3868, 0.3647, 0.6056], ["B", 0.8255, 0.987, 0.5719], ["B", 0.0573, 0.9712, 0.7734], ["O", 0.0056, 0.156, 0.8905], ["O", 0.2838, 0.8584, 0.6032], ["B", 0.1048, 0.6674, 0.8616], ["O", 0.5105, 0.0538, 0.5716], ["O", 0.3939, 0.4204, 0.8149], ["O", 0.0843, 0.7825, 0.6436], ["B", 0.2218, 0.0498, 0.7171], ["Ba", 0.9325, 0.8171, 0.6791], ["O", 0.8716, 0.5521, 0.7003], ["Ba", 0.5073, 0.8509, 0.6064], ["Ba", 0.0973, 0.441, 0.6766], ["O", 0.4153, 0.7338, 0.7646], ["O", 0.8546, 0.7013, 0.9652], ["Ba", 0.1018, 0.9496, 0.6049], ["O", 0.6589, 0.374, 0.9647], ["O", 0.6079, 0.2724, 0.7851], ["B", 0.7278, 0.2878, 0.7828], ["B", 0.5048, 0.8383, 0.9641], ["O", 0.3215, 0.0662, 0.7343], ["Ba", 0.7679, 0.0619, 0.6706], ["B", 0.625, 0.1843, 0.6198], ["B", 0.4197, 0.311, 0.9149], ["O", 0.8365, 0.1166, 0.5717], ["O", 0.2873, 0.6666, 0.6959], ["B", 0.8006, 0.5307, 0.7242], ["O", 0.2044, 0.3491, 0.5743], ["O", 0.3159, 0.1903, 0.9648], ["B", 0.5922, 0.6818, 0.646], ["O", 0.5187, 0.6282, 0.6262], ["O", 0.1923, 0.3236, 0.9646], ["Ba", 0.0015, 0.3354, 0.6012], ["O", 0.5899, 0.0711, 0.6345], ["O", 0.6357, 0.8486, 0.9645], ["O", 0.23, 0.7385, 0.8709], ["O", 0.1555, 0.7255, 0.9249], ["B", 0.9221, 0.5611, 0.8463], ["O", 0.1786, 0.9503, 0.6985], ["O", 0.8539, 0.3183, 0.7806], ["B", 0.6798, 0.6765, 0.8247], ["B", 0.1369, 0.6939, 0.6414], ["Ba", 0.3403, 0.5998, 0.8426], ["B", 0.3423, 0.7662, 0.6776], ["B", 0.944, 0.8311, 0.9555], ["O", 0.7781, 0.6102, 0.7395], ["B", 0.2373, 0.7812, 0.5819], ["O", 0.9352, 0.0245, 0.703], ["O", 0.4055, 0.2464, 0.8927], ["Ba", 0.5353, 0.3394, 0.8451], ["Ba", 0.4854, 0.3108, 0.741], ["Ba", 0.8224, 0.0516, 0.9288], ["Ba", 0.2216, 0.5267, 0.9302], ["B", 0.3824, 0.4708, 0.7923], ["O", 0.163, 0.6049, 0.7669], ["O", 0.9936, 0.4687, 0.9655], ["O", 0.3056, 0.3089, 0.9278], ["O", 0.5507, 0.3855, 0.9272], ["B", 0.5699, 0.3844, 0.6649], ["O", 0.2029, 0.1731, 0.6342], ["O", 0.2716, 0.7361, 0.653], ["O", 0.0652, 0.5653, 0.6303], ["B", 0.2732, 0.2738, 0.9536], ["O", 0.8066, 0.5035, 0.8334], ["O", 0.1712, 0.834, 0.9656], ["Ba", 0.3249, 0.9725, 0.8991]]}, "structure_after_r2scan": {"lattice_angstrom": [[9.567, 5.524, 0.0], [-9.567, 5.524, 0.0], [0.0, 0.0, 52.272]], "sites_fractional": [["Ga", 0.9876, 0.4901, 0.5364], ["Ga", 0.1561, 0.8194, 0.5352], ["Ga", 0.9956, 0.9984, 0.5355], ["Ga", 0.1765, 0.3358, 0.5402], ["Ga", 0.3291, 0.6689, 0.5376], ["Ga", 0.3348, 0.1613, 0.5371], ["Ga", 0.52, 0.5006, 0.5362], ["Ga", 0.6644, 0.8372, 0.5349], ["Ga", 0.5019, 0.0096, 0.5372], ["Ga", 0.6943, 0.3584, 0.5409], ["Ga", 0.8167, 0.6558, 0.5351], ["Ga", 0.8353, 0.1697, 0.5375], ["N", 0.1599, 0.6549, 0.5238], ["N", 0.3265, 0.9913, 0.5248], ["N", 0.1686, 0.1646, 0.5259], ["N", 0.3454, 0.5059, 0.5271], ["N", 0.4973, 0.8386, 0.5255], ["N", 0.5029, 0.3263, 0.5254], ["N", 0.6647, 0.6748, 0.5226], ["N", 0.8322, 0.0023, 0.5229], ["N", 0.6715, 0.1761, 0.526], ["N", 0.838, 0.509, 0.5212], ["N", 0.9918, 0.8279, 0.5253], ["N", 0.0073, 0.3313, 0.5255], ["Ga", 0.1652, 0.664, 0.4869], ["Ga", 0.3328, 0.9992, 0.4873], ["Ga", 0.1674, 0.1673, 0.4879], ["Ga", 0.335, 0.5008, 0.4884], ["Ga", 0.4992, 0.8342, 0.4875], ["Ga", 0.5013, 0.332, 0.4878], ["Ga", 0.6664, 0.6677, 0.4859], ["Ga", 0.8332, 0.0009, 0.4865], ["Ga", 0.6682, 0.1693, 0.4882], ["Ga", 0.8333, 0.5001, 0.4856], ["Ga", 0.9983, 0.8321, 0.4873], ["Ga", 0.0014, 0.3327, 0.4879], ["N", 0.0, 0.5, 0.4748], ["N", 0.1667, 0.8333, 0.4748], ["N", 0.0, 0.0, 0.4748], ["N", 0.1667, 0.3333, 0.4748], ["N", 0.3333, 0.6667, 0.4748], ["N", 0.3333, 0.1667, 0.4748], ["N", 0.5, 0.5, 0.4748], ["N", 0.6667, 0.8333, 0.4748], ["N", 0.5, 0.0, 0.4748], ["N", 0.6667, 0.3333, 0.4748], ["N", 0.8333, 0.6667, 0.4748], ["N", 0.8333, 0.1667, 0.4748], ["Ga", 0.0, 0.5, 0.4374], ["Ga", 0.1667, 0.8333, 0.4374], ["Ga", 0.0, 0.0, 0.4374], ["Ga", 0.1667, 0.3333, 0.4374], ["Ga", 0.3333, 0.6667, 0.4374], ["Ga", 0.3333, 0.1667, 0.4374], ["Ga", 0.5, 0.5, 0.4374], ["Ga", 0.6667, 0.8333, 0.4374], ["Ga", 0.5, 0.0, 0.4374], ["Ga", 0.6667, 0.3333, 0.4374], ["Ga", 0.8333, 0.6667, 0.4374], ["Ga", 0.8333, 0.1667, 0.4374], ["N", 0.1667, 0.6667, 0.4251], ["N", 0.3333, 1.0, 0.4251], ["N", 0.1667, 0.1667, 0.4251], ["N", 0.3333, 0.5, 0.4251], ["N", 0.5, 0.8333, 0.4251], ["N", 0.5, 0.3333, 0.4251], ["N", 0.6667, 0.6667, 0.4251], ["N", 0.8333, 1.0, 0.4251], ["N", 0.6667, 0.1667, 0.4251], ["N", 0.8333, 0.5, 0.4251], ["N", 0.0, 0.8333, 0.4251], ["N", 1.0, 0.3333, 0.4251], ["Ga", 0.1667, 0.6667, 0.3877], ["Ga", 0.3333, 1.0, 0.3877], ["Ga", 0.1667, 0.1667, 0.3877], ["Ga", 0.3333, 0.5, 0.3877], ["Ga", 0.5, 0.8333, 0.3877], ["Ga", 0.5, 0.3333, 0.3877], ["Ga", 0.6667, 0.6667, 0.3877], ["Ga", 0.8333, 1.0, 0.3877], ["Ga", 0.6667, 0.1667, 0.3877], ["Ga", 0.8333, 0.5, 0.3877], ["Ga", 0.0, 0.8333, 0.3877], ["Ga", 1.0, 0.3333, 0.3877], ["N", 0.0, 0.5, 0.3755], ["N", 0.1667, 0.8333, 0.3755], ["N", 0.0, 0.0, 0.3755], ["N", 0.1667, 0.3333, 0.3755], ["N", 0.3333, 0.6667, 0.3755], ["N", 0.3333, 0.1667, 0.3755], ["N", 0.5, 0.5, 0.3755], ["N", 0.6667, 0.8333, 0.3755], ["N", 0.5, 0.0, 0.3755], ["N", 0.6667, 0.3333, 0.3755], ["N", 0.8333, 0.6667, 0.3755], ["N", 0.8333, 0.1667, 0.3755], ["Ga", 0.0, 0.5, 0.338], ["Ga", 0.1667, 0.8333, 0.338], ["Ga", 0.0, 0.0, 0.338], ["Ga", 0.1667, 0.3333, 0.338], ["Ga", 0.3333, 0.6667, 0.338], ["Ga", 0.3333, 0.1667, 0.338], ["Ga", 0.5, 0.5, 0.338], ["Ga", 0.6667, 0.8333, 0.338], ["Ga", 0.5, 0.0, 0.338], ["Ga", 0.6667, 0.3333, 0.338], ["Ga", 0.8333, 0.6667, 0.338], ["Ga", 0.8333, 0.1667, 0.338], ["N", 0.1667, 0.6667, 0.3258], ["N", 0.3333, 1.0, 0.3258], ["N", 0.1667, 0.1667, 0.3258], ["N", 0.3333, 0.5, 0.3258], ["N", 0.5, 0.8333, 0.3258], ["N", 0.5, 0.3333, 0.3258], ["N", 0.6667, 0.6667, 0.3258], ["N", 0.8333, 1.0, 0.3258], ["N", 0.6667, 0.1667, 0.3258], ["N", 0.8333, 0.5, 0.3258], ["N", 0.0, 0.8333, 0.3258], ["N", 1.0, 0.3333, 0.3258], ["H", 0.3333, 1.0, 0.3063], ["H", 0.1667, 0.1667, 0.3063], ["H", 0.3333, 0.5, 0.3063], ["H", 0.5, 0.8333, 0.3063], ["H", 0.6667, 0.6667, 0.3063], ["H", 0.6667, 0.1667, 0.3063], ["H", 0.8333, 0.5, 0.3063], ["H", 0.0, 0.8333, 0.3063], ["H", 1.0, 0.3333, 0.3063], ["Ga", 0.0, 0.4972, 0.0004], ["Ga", 0.1676, 0.8336, 0.0001], ["Ga", 0.9957, 0.9945, 0.9999], ["Ga", 0.1682, 0.3299, 0.0], ["Ga", 0.3378, 0.6699, 0.0004], ["Ga", 0.3297, 0.1675, 0.9997], ["Ga", 0.5018, 0.4997, 0.9997], ["Ga", 0.6664, 0.8353, 0.9997], ["Ga", 0.4996, 0.0003, 0.9994], ["Ga", 0.6644, 0.3384, 0.9995], ["Ga", 0.8343, 0.6687, 0.0005], ["Ga", 0.8355, 0.172, 0.001], ["N", 0.1676, 0.6655, 0.0116], ["N", 0.3343, 0.0025, 0.0114], ["N", 0.1609, 0.1612, 0.0124], ["N", 0.3346, 0.5002, 0.0115], ["N", 0.5016, 0.836, 0.0136], ["N", 0.497, 0.332, 0.0128], ["N", 0.667, 0.6689, 0.0118], ["N", 0.8324, 0.0021, 0.0117], ["N", 0.6657, 0.1706, 0.0112], ["N", 0.8346, 0.5014, 0.0119], ["N", 0.0015, 0.8331, 0.013], ["N", 0.0053, 0.3345, 0.013], ["Ga", 0.1669, 0.6665, 0.0494], ["Ga", 0.3339, 0.0008, 0.0492], ["Ga", 0.1657, 0.1657, 0.0496], ["Ga", 0.3337, 0.5001, 0.0493], ["Ga", 0.5005, 0.8339, 0.05], ["Ga", 0.4996, 0.333, 0.0497], ["Ga", 0.6665, 0.6671, 0.0494], ["Ga", 0.8332, 0.0, 0.0494], ["Ga", 0.6658, 0.1671, 0.0491], ["Ga", 0.8334, 0.5002, 0.0495], ["Ga", 0.0004, 0.8335, 0.0499], ["Ga", 0.0013, 0.3337, 0.0499], ["N", 0.0, 0.5, 0.0619], ["N", 0.1667, 0.8333, 0.0619], ["N", 0.0, 0.0, 0.0619], ["N", 0.1667, 0.3333, 0.0619], ["N", 0.3333, 0.6667, 0.0619], ["N", 0.3333, 0.1667, 0.0619], ["N", 0.5, 0.5, 0.0619], ["N", 0.6667, 0.8333, 0.0619], ["N", 0.5, 0.0, 0.0619], ["N", 0.6667, 0.3333, 0.0619], ["N", 0.8333, 0.6667, 0.0619], ["N", 0.8333, 0.1667, 0.0619], ["Ga", 0.0, 0.5, 0.0994], ["Ga", 0.1667, 0.8333, 0.0994], ["Ga", 0.0, 0.0, 0.0994], ["Ga", 0.1667, 0.3333, 0.0994], ["Ga", 0.3333, 0.6667, 0.0994], ["Ga", 0.3333, 0.1667, 0.0994], ["Ga", 0.5, 0.5, 0.0994], ["Ga", 0.6667, 0.8333, 0.0994], ["Ga", 0.5, 0.0, 0.0994], ["Ga", 0.6667, 0.3333, 0.0994], ["Ga", 0.8333, 0.6667, 0.0994], ["Ga", 0.8333, 0.1667, 0.0994], ["N", 0.1667, 0.6667, 0.1116], ["N", 0.3333, 1.0, 0.1116], ["N", 0.1667, 0.1667, 0.1116], ["N", 0.3333, 0.5, 0.1116], ["N", 0.5, 0.8333, 0.1116], ["N", 0.5, 0.3333, 0.1116], ["N", 0.6667, 0.6667, 0.1116], ["N", 0.8333, 1.0, 0.1116], ["N", 0.6667, 0.1667, 0.1116], ["N", 0.8333, 0.5, 0.1116], ["N", 0.0, 0.8333, 0.1116], ["N", 1.0, 0.3333, 0.1116], ["Ga", 0.1667, 0.6667, 0.1491], ["Ga", 0.3333, 1.0, 0.1491], ["Ga", 0.1667, 0.1667, 0.1491], ["Ga", 0.3333, 0.5, 0.1491], ["Ga", 0.5, 0.8333, 0.1491], ["Ga", 0.5, 0.3333, 0.1491], ["Ga", 0.6667, 0.6667, 0.1491], ["Ga", 0.8333, 1.0, 0.1491], ["Ga", 0.6667, 0.1667, 0.1491], ["Ga", 0.8333, 0.5, 0.1491], ["Ga", 0.0, 0.8333, 0.1491], ["Ga", 1.0, 0.3333, 0.1491], ["N", 0.0, 0.5, 0.1613], ["N", 0.1667, 0.8333, 0.1613], ["N", 0.0, 0.0, 0.1613], ["N", 0.1667, 0.3333, 0.1613], ["N", 0.3333, 0.6667, 0.1613], ["N", 0.3333, 0.1667, 0.1613], ["N", 0.5, 0.5, 0.1613], ["N", 0.6667, 0.8333, 0.1613], ["N", 0.5, 0.0, 0.1613], ["N", 0.6667, 0.3333, 0.1613], ["N", 0.8333, 0.6667, 0.1613], ["N", 0.8333, 0.1667, 0.1613], ["Ga", 0.0, 0.5, 0.1987], ["Ga", 0.1667, 0.8333, 0.1987], ["Ga", 0.0, 0.0, 0.1987], ["Ga", 0.1667, 0.3333, 0.1987], ["Ga", 0.3333, 0.6667, 0.1987], ["Ga", 0.3333, 0.1667, 0.1987], ["Ga", 0.5, 0.5, 0.1987], ["Ga", 0.6667, 0.8333, 0.1987], ["Ga", 0.5, 0.0, 0.1987], ["Ga", 0.6667, 0.3333, 0.1987], ["Ga", 0.8333, 0.6667, 0.1987], ["Ga", 0.8333, 0.1667, 0.1987], ["N", 0.1667, 0.6667, 0.211], ["N", 0.3333, 1.0, 0.211], ["N", 0.1667, 0.1667, 0.211], ["N", 0.3333, 0.5, 0.211], ["N", 0.5, 0.8333, 0.211], ["N", 0.5, 0.3333, 0.211], ["N", 0.6667, 0.6667, 0.211], ["N", 0.8333, 1.0, 0.211], ["N", 0.6667, 0.1667, 0.211], ["N", 0.8333, 0.5, 0.211], ["N", 0.0, 0.8333, 0.211], ["N", 1.0, 0.3333, 0.211], ["H", 0.3333, 1.0, 0.2305], ["H", 0.1667, 0.1667, 0.2305], ["H", 0.3333, 0.5, 0.2305], ["H", 0.5, 0.8333, 0.2305], ["H", 0.6667, 0.6667, 0.2305], ["H", 0.6667, 0.1667, 0.2305], ["H", 0.8333, 0.5, 0.2305], ["H", 0.0, 0.8333, 0.2305], ["H", 1.0, 0.3333, 0.2305], ["B", 0.568, 0.4096, 0.9539], ["B", 0.047, 0.1156, 0.6414], ["O", 0.4456, 0.0437, 0.8518], ["O", 0.9971, 0.2047, 0.6471], ["O", 0.5118, 0.4811, 0.9649], ["O", 0.7464, 0.2904, 0.6178], ["O", 0.4336, 0.4582, 0.7692], ["Ba", 0.3467, 0.0314, 0.6605], ["O", 0.1277, 0.1126, 0.721], ["O", 0.1222, 0.7671, 0.5696], ["B", 0.7959, 0.3891, 0.7022], ["B", 0.1087, 0.2768, 0.8851], ["O", 0.0687, 0.6017, 0.8375], ["O", 0.9407, 0.3332, 0.9278], ["O", 0.011, 0.8212, 0.9334], ["O", 0.4264, 0.8843, 0.686], ["O", 0.0542, 0.8417, 0.7692], ["O", 0.3864, 0.7053, 0.9655], ["O", 0.3536, 0.1485, 0.5732], ["B", 0.9959, 0.0933, 0.7127], ["O", 0.6372, 0.7508, 0.6678], ["B", 0.6768, 0.1937, 0.8932], ["O", 0.612, 0.6224, 0.847], ["O", 0.9876, 0.2138, 0.7141], ["O", 0.5005, 0.1813, 0.608], ["O", 0.9746, 0.6077, 0.8733], ["B", 0.1167, 0.7899, 0.942], ["O", 0.7237, 0.351, 0.7264], ["O", 0.9745, 0.0184, 0.7734], ["Ba", 0.9347, 0.5898, 0.7891], ["B", 0.9298, 0.3338, 0.9536], ["O", 0.6926, 0.8594, 0.5709], ["O", 0.8658, 0.4048, 0.5645], ["O", 0.4749, 0.8561, 0.8301], ["O", 0.815, 0.3184, 0.6848], ["O", 0.1957, 0.4046, 0.8804], ["B", 0.4596, 0.9494, 0.8406], ["O", 0.6283, 0.0719, 0.9024], ["O", 0.4947, 0.957, 0.9648], ["O", 0.9613, 0.9506, 0.9648], ["Ba", 0.8524, 0.52, 0.9217], ["O", 0.6626, 0.4986, 0.6457], ["O", 0.9427, 0.9696, 0.5705], ["O", 0.673, 0.5182, 0.5609], ["O", 0.7202, 0.314, 0.8843], ["Ba", 0.6301, 0.715, 0.7607], ["O", 0.958, 0.9737, 0.6415], ["Ba", 0.2638, 0.8034, 0.7333], ["B", 0.2729, 0.6008, 0.7734], ["O", 0.2723, 0.5016, 0.7918], ["O", 0.3115, 0.7121, 0.5717], ["O", 0.5192, 0.31, 0.6777], ["B", 0.4536, 0.1219, 0.5839], ["O", 0.7377, 0.6895, 0.8045], ["Ba", 0.8415, 0.5388, 0.6063], ["Ba", 0.0507, 0.2826, 0.7605], ["O", 0.859, 0.2076, 0.9664], ["Ba", 0.3781, 0.3595, 0.6064], ["B", 0.8227, 0.9798, 0.5719], ["B", 0.0174, 0.9329, 0.7709], ["O", 0.0194, 0.1529, 0.8901], ["O", 0.2835, 0.8506, 0.6036], ["B", 0.1127, 0.6583, 0.8631], ["O", 0.5094, 0.0509, 0.5722], ["O", 0.3928, 0.4084, 0.8148], ["O", 0.0499, 0.7474, 0.6389], ["B", 0.1901, 0.0293, 0.7169], ["Ba", 0.9068, 0.7873, 0.6762], ["O", 0.8504, 0.5396, 0.705], ["Ba", 0.5064, 0.8452, 0.6076], ["Ba", 0.0835, 0.414, 0.6767], ["O", 0.3949, 0.708, 0.7651], ["O", 0.8531, 0.6962, 0.9655], ["Ba", 0.1041, 0.945, 0.6045], ["O", 0.6576, 0.372, 0.9648], ["O", 0.5923, 0.2361, 0.7917], ["B", 0.7147, 0.2588, 0.7884], ["B", 0.5052, 0.8384, 0.964], ["O", 0.2992, 0.0549, 0.7327], ["Ba", 0.7487, 0.0506, 0.6746], ["B", 0.6205, 0.1798, 0.621], ["B", 0.4176, 0.3042, 0.9152], ["O", 0.8319, 0.1087, 0.5716], ["O", 0.2488, 0.6499, 0.6956], ["B", 0.7769, 0.4991, 0.7285], ["O", 0.2022, 0.3447, 0.5744], ["O", 0.3162, 0.1893, 0.965], ["B", 0.5507, 0.6694, 0.6517], ["O", 0.4647, 0.6025, 0.634], ["O", 0.1904, 0.3209, 0.9646], ["Ba", 0.9924, 0.3177, 0.6024], ["O", 0.5836, 0.0653, 0.6356], ["O", 0.6368, 0.8504, 0.9646], ["O", 0.2387, 0.7277, 0.8722], ["O", 0.1571, 0.7253, 0.9253], ["B", 0.9299, 0.5539, 0.8481], ["O", 0.1509, 0.9333, 0.6978], ["O", 0.8411, 0.2962, 0.7842], ["B", 0.6779, 0.6569, 0.8262], ["B", 0.1251, 0.6793, 0.6408], ["Ba", 0.3391, 0.586, 0.8418], ["B", 0.3148, 0.7589, 0.6792], ["B", 0.942, 0.8258, 0.9558], ["O", 0.7531, 0.5643, 0.7469], ["B", 0.239, 0.7755, 0.582], ["O", 0.8879, 0.9682, 0.7057], ["O", 0.4039, 0.236, 0.8935], ["Ba", 0.5372, 0.3262, 0.8471], ["Ba", 0.4786, 0.2805, 0.7482], ["Ba", 0.8382, 0.0496, 0.9287], ["Ba", 0.2218, 0.5254, 0.9299], ["B", 0.3725, 0.4523, 0.7922], ["O", 0.1418, 0.5715, 0.766], ["O", 0.9924, 0.4649, 0.9653], ["O", 0.3036, 0.304, 0.9278], ["O", 0.5489, 0.382, 0.9273], ["B", 0.5947, 0.4039, 0.662], ["O", 0.1864, 0.1697, 0.6333], ["O", 0.2565, 0.7509, 0.6543], ["O", 0.0763, 0.5478, 0.6315], ["B", 0.2719, 0.2712, 0.9537], ["O", 0.8125, 0.4956, 0.8356], ["O", 0.1677, 0.8355, 0.9656], ["Ba", 0.3398, 0.9674, 0.9008]]}, "definitions": "The barrier for holes is the channel's valence edge less the insulator's, and that for electrons is the insulator's conduction edge less the channel's. By our own rule, the glass's valence edge passes over one filled level for every 20 anions, which in oxides usually puts it 0.2 to 0.7 eV under the highest, and with nitrogen can put it further. Its conduction edge passes over up to as many empty levels that are spread over fewer than ten atoms.", "run_times": ["r²SCAN and HSE06 on the channel's crystal (4 atoms): 11 s on 16 vCPUs (Intel Xeon).", "melt, quench and vibrations of the glass with PET-MAD, 6 runs (115 atoms): 2,493 to 4,988 s each on 4 vCPUs (AMD EPYC).", "r²SCAN relaxation of the glass in the DFT code, 6 runs (115 atoms): 607 to 1,363 s each on 16 vCPUs (Intel Xeon).", "levels of the glass in the DFT code, once with HSE06 and twice with dielectric-dependent PBE0, 6 runs (115 atoms): 420 to 1,497 s each on 16 vCPUs (Intel Xeon).", "melt and quench of the insulator on the channel with PET-MAD, 10 runs (292 atoms): 1,234 to 1,642 s each on 16 vCPUs (AMD EPYC).", "r²SCAN relaxation of the stack in the DFT code, 10 runs (382 atoms): 577 to 1,642 s each on 16 vCPUs (Intel Xeon)."]}